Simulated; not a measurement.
{"formula": "RbK2AgO2", "space_group": "Pnnm", "property": "elastic stiffness", "method": {"name": "r²SCAN, from the stresses under strains of about 1% with the atoms relaxed, at 0 K", "program": "dft", "known_error": "In our tests of r²SCAN on semiconductors and insulators without moments, the bulk modulus was typically 6% from the measured one (167 crystals), and the shear modulus 4%, mostly too high (57)."}, "notes": ["The constants are the independent ones, in Voigt's notation, with x along a and y in the plane of a and b.", "The first three moduli are a polycrystal's, as Hill's means of Reuss's and Voigt's bounds, and they give the sound speeds and the Debye temperature. The hydrostatic bulk modulus is a single crystal's, in the limit of zero pressure. The minimum conductivity is Cahill's estimate of what vibrations alone would carry in the same solid fully disordered, at high temperature, and isn't the crystal's.", "An elastically stable crystal can still have unstable vibrations.", "The remaining notes are on the crystal's structure and ground state.", "r²SCAN puts Cu's and Ag's filled d levels too high, so such a compound's gap is typically 0.8 to 1.5 eV too narrow, and can close."], "caution": "Some of these results are doubtful; see the notes after them.", "values": {"bulk_modulus_GPa": 24.3, "shear_modulus_GPa": 11.3, "young_modulus_GPa": 29.3, "poisson_ratio": 0.3, "elastically_stable": true, "elastic_constants_GPa": {"C11": 27.8, "C12": 21.7, "C13": 19.1, "C22": 28.1, "C23": 18.8, "C33": 47.2, "C44": 14.8, "C55": 13.9, "C66": 26.9}, "density_g_per_cm3": 3.6, "hydrostatic_bulk_modulus_GPa": 23.8, "bulk_modulus_bounds_GPa": [23.8, 24.7], "shear_modulus_bounds_GPa": [8.5, 14.0], "universal_anisotropy_index": 3.3, "bulk_over_shear_modulus": 2.15, "young_moduli_along_x_y_z_GPa": [10.4, 10.7, 32.7], "linear_compressibilities_along_x_y_z_per_TPa": [17.6, 17.1, 7.23], "longitudinal_sound_speed_km_per_s": 3.3, "transverse_sound_speed_km_per_s": 1.77, "mean_sound_speed_km_per_s": 1.97, "debye_temperature_K": 206, "minimum_lattice_thermal_conductivity_W_per_m_K": 0.47}, "structure": {"cell": {"a": 5.861, "b": 11.004, "c": 4.338}, "sites": [["Rb", "2a", 0, 0, 0], ["K", "4g", 0.3908, 0.2408, 0], ["Ag", "2c", 0, 0.5, 0], ["O", "4g", 0.2448, 0.629, 0]], "relaxed_in": "r²SCAN", "starting_structure": "a calculated one, made by putting other elements into a structure from the Materials Project or the Crystallography Open Database and relaxing it with the learned potential PET-OMat"}, "ground_state": {"method": "r²SCAN", "program": "dft", "energy_above_hull_meV_per_atom": 5, "magnetic_order": "none"}, "notes_on_the_results": {"notes": ["The crystal is so anisotropic that its polycrystal's shear modulus, and what follows from that, is only a rough guide."]}, "run_times": {"this_property": ["r²SCAN relaxation in a fixed cell for the elastic constants, 6 runs (12 atoms, 64 k-points, 4 steps): 7 to 21 s each on 16 vCPUs, summing to 89 s.", "r²SCAN relaxation in a fixed cell for the elastic constants (12 atoms, 64 k-points, 1 step): 25 s on 4 vCPUs (Intel Xeon).", "Together these used 25 vCPU-minutes."]}}